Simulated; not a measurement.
{"series": "A free film of a compound in the phase polar orthorhombic (Pca2₁) with (011) faces, 8 layers of cations thick, at its crystal's own lattice, with 1 × (O replaced by NH) on each face of the cell", "what_changes": "the compound", "about": "These values are gathered from the members' own records, and the series may have further members that aren't given here. A pair of members is compared in the methods that have both. The methods disagree on it if two put it in opposite orders, each by more than any stated margin, and it's otherwise too close to tell if one is within that margin. Signs are counted likewise. A percentage is null where the mean size is within the margin. Agreement between methods doesn't show that they're right.", "quantities": [{"quantity": "the film's energy over the compound's usual crystal, against free NH3 and H2O at 0 K, in meV per cation", "methods_and_checks": ["Single points, in VASP unless another code is named, on r²SCAN+rVV10 structures that the learned potential PET-MAD searched, at 0 K with static nuclei. One-shot HSE06 is HSE06's energy and levels on r²SCAN+rVV10's orbitals, without self-consistency. It hasn't been checked against measurements. A search with twice the effort, from another seed, found a lower form, by over 0.02 J/m², in 3 of 34 films with an ending or moved ions that keep their phase. The largest gain was 0.09 J/m², or 8% of their mean surface energy. The records give the forms so found, but a film with no such start may have missed as much."], "members": [{"member": "HfO2", "note": "A film that we count as having left this phase is 0.30 J/m² lower in r²SCAN+rVV10. Its faces have over 11 μC/cm² of uncancelled charge. Any faces with which it leaves its phase are passed over, so its faces needn't be those that it has at other thicknesses. The bare film that its change counts from is only metastable, 0.36 J/m² over one that has left the phase, in r²SCAN+rVV10.", "r²SCAN+rVV10": 800.8, "r²SCAN": 744.8, "PBEsol": 684.4, "LDA": 736.9, "one-shot HSE06": 695.4, "HSE06": 693.5}, {"member": "ZrO2", "note": "A film that we count as having left this phase is 0.33 J/m² lower in r²SCAN+rVV10. Its faces have over 11 μC/cm² of uncancelled charge. Any faces with which it leaves its phase are passed over, so its faces needn't be those that it has at other thicknesses. The bare film that its change counts from is only metastable, 0.37 J/m² over one that has left the phase, in r²SCAN+rVV10.", "r²SCAN+rVV10": 744.7, "r²SCAN": 691.8, "PBEsol": 641.7, "LDA": 695.9, "one-shot HSE06": 656.3, "HSE06": 656.1}, {"member": "Hf0.5Zr0.5O2", "note": "A film that we count as having left this phase is 0.30 J/m² lower in r²SCAN+rVV10. Its faces have over 11 μC/cm² of uncancelled charge. Any faces with which it leaves its phase are passed over, so its faces needn't be those that it has at other thicknesses. The bare film that its change counts from is only metastable, 0.35 J/m² over one that has left the phase, in r²SCAN+rVV10.", "r²SCAN+rVV10": 768.7, "r²SCAN": 714.2, "PBEsol": 659.4, "LDA": 712.5, "one-shot HSE06": 671.9, "HSE06": 670.8}], "agreement": {"margin": 3.0, "all methods": {"on_each_member's_sign": {"agree": 3, "disagree": 0}, "on_each_pair's_order": {"agree": 3, "disagree": 0}}, "r²SCAN against r²SCAN+rVV10": {"on_each_member's_sign": {"agree": 3, "disagree": 0}, "on_each_pair's_order": {"agree": 3, "disagree": 0}, "mean_difference": -54.5, "mean_absolute_difference_as_percent_of_the_mean_size": 7.1, "mean_absolute_difference_in_changes_between_members_as_percent_of_their_mean_size": 5.5}, "PBEsol against r²SCAN+rVV10": {"on_each_member's_sign": {"agree": 3, "disagree": 0}, "on_each_pair's_order": {"agree": 3, "disagree": 0}, "mean_difference": -110.0, "mean_absolute_difference_as_percent_of_the_mean_size": 14.2, "mean_absolute_difference_in_changes_between_members_as_percent_of_their_mean_size": 23.9}, "LDA against r²SCAN+rVV10": {"on_each_member's_sign": {"agree": 3, "disagree": 0}, "on_each_pair's_order": {"agree": 3, "disagree": 0}, "mean_difference": -56.3, "mean_absolute_difference_as_percent_of_the_mean_size": 7.3, "mean_absolute_difference_in_changes_between_members_as_percent_of_their_mean_size": 26.9}, "one-shot HSE06 against r²SCAN+rVV10": {"on_each_member's_sign": {"agree": 3, "disagree": 0}, "on_each_pair's_order": {"agree": 3, "disagree": 0}, "mean_difference": -96.9, "mean_absolute_difference_as_percent_of_the_mean_size": 12.6, "mean_absolute_difference_in_changes_between_members_as_percent_of_their_mean_size": 30.3}, "HSE06 against r²SCAN+rVV10": {"on_each_member's_sign": {"agree": 3, "disagree": 0}, "on_each_pair's_order": {"agree": 3, "disagree": 0}, "mean_difference": -97.9, "mean_absolute_difference_as_percent_of_the_mean_size": 12.7, "mean_absolute_difference_in_changes_between_members_as_percent_of_their_mean_size": 33.3}}}, {"quantity": "the film's gap, in eV", "methods_and_checks": ["Single points, in VASP unless another code is named, on r²SCAN+rVV10 structures that the learned potential PET-MAD searched, at 0 K with static nuclei. One-shot HSE06 is HSE06's energy and levels on r²SCAN+rVV10's orbitals, without self-consistency. The crystals' ionisation energies in HSE06, one-shot or self-consistent, against 9 from photoemission on oxides and GaN: 7% off on average (our mark is 10%), and 3 are too large in size; the changes between them are 71% off (mark 50%), and 24 of 27 go the right way. This missed our marks. A search with twice the effort, from another seed, found a lower form, by over 0.02 J/m², in 3 of 34 films with an ending or moved ions that keep their phase. The largest gain was 0.09 J/m², or 8% of their mean surface energy. The records give the forms so found, but a film with no such start may have missed as much. With hydrogen on the faces, the levels depend on which of several nearly tied arrangements is lowest. In 33 of our first 94 watered films with several forms, those within 0.1 eV of each other differed by over 0.5 eV in the vacuum's step, and by up to 1.9 eV, or 30% of an ionisation energy. One-shot gaps are wider than self-consistent ones by 10% in TiO2, 32% in CeO2, and within 5% of them in our other compounds that had both."], "members": [{"member": "HfO2", "note": "A film that we count as having left this phase is 0.30 J/m² lower in r²SCAN+rVV10. Its faces have over 11 μC/cm² of uncancelled charge. Any faces with which it leaves its phase are passed over, so its faces needn't be those that it has at other thicknesses. The bare film that its change counts from is only metastable, 0.36 J/m² over one that has left the phase, in r²SCAN+rVV10.", "r²SCAN+rVV10": 3.29, "one-shot HSE06": 4.36, "HSE06": 4.16}, {"member": "ZrO2", "note": "A film that we count as having left this phase is 0.33 J/m² lower in r²SCAN+rVV10. Its faces have over 11 μC/cm² of uncancelled charge. Any faces with which it leaves its phase are passed over, so its faces needn't be those that it has at other thicknesses. The bare film that its change counts from is only metastable, 0.37 J/m² over one that has left the phase, in r²SCAN+rVV10.", "r²SCAN+rVV10": 3.12, "one-shot HSE06": 4.23, "HSE06": 4.07}, {"member": "Hf0.5Zr0.5O2", "note": "A film that we count as having left this phase is 0.30 J/m² lower in r²SCAN+rVV10. Its faces have over 11 μC/cm² of uncancelled charge. Any faces with which it leaves its phase are passed over, so its faces needn't be those that it has at other thicknesses. The bare film that its change counts from is only metastable, 0.35 J/m² over one that has left the phase, in r²SCAN+rVV10.", "r²SCAN+rVV10": 3.16, "one-shot HSE06": 4.27, "HSE06": 4.14}], "agreement": {"margin": 0.05, "all methods": {"on_each_member's_sign": {"agree": 3, "disagree": 0}, "on_each_pair's_order": {"agree": 1, "disagree": 0, "too_close_to_tell": 2}}, "one-shot HSE06 against r²SCAN+rVV10": {"on_each_member's_sign": {"agree": 3, "disagree": 0}, "on_each_pair's_order": {"agree": 2, "disagree": 0, "too_close_to_tell": 1}, "mean_difference": 1.1, "mean_absolute_difference_as_percent_of_the_mean_size": 34.4, "mean_absolute_difference_in_changes_between_members_as_percent_of_their_mean_size": 23.5}, "HSE06 against r²SCAN+rVV10": {"on_each_member's_sign": {"agree": 3, "disagree": 0}, "on_each_pair's_order": {"agree": 1, "disagree": 0, "too_close_to_tell": 2}, "mean_difference": 0.933, "mean_absolute_difference_as_percent_of_the_mean_size": 29.3, "mean_absolute_difference_in_changes_between_members_as_percent_of_their_mean_size": 64.7}}}, {"quantity": "the energy of the change from the bare film, against free NH3 and H2O at 0 K, in eV for each (O replaced by NH)", "methods_and_checks": ["Single points, in VASP unless another code is named, on r²SCAN+rVV10 structures that the learned potential PET-MAD searched, at 0 K with static nuclei. One-shot HSE06 is HSE06's energy and levels on r²SCAN+rVV10's orbitals, without self-consistency. It hasn't been checked against measurements. A search with twice the effort, from another seed, found a lower form, by over 0.02 J/m², in 3 of 34 films with an ending or moved ions that keep their phase. The largest gain was 0.09 J/m², or 8% of their mean surface energy. The records give the forms so found, but a film with no such start may have missed as much."], "members": [{"member": "HfO2", "note": "A film that we count as having left this phase is 0.30 J/m² lower in r²SCAN+rVV10. Its faces have over 11 μC/cm² of uncancelled charge. Any faces with which it leaves its phase are passed over, so its faces needn't be those that it has at other thicknesses. The bare film that its change counts from is only metastable, 0.36 J/m² over one that has left the phase, in r²SCAN+rVV10.", "r²SCAN+rVV10": 1.051, "r²SCAN": 1.088, "PBEsol": 0.931, "LDA": 0.918, "one-shot HSE06": 0.977, "HSE06": 0.974}, {"member": "ZrO2", "note": "A film that we count as having left this phase is 0.33 J/m² lower in r²SCAN+rVV10. Its faces have over 11 μC/cm² of uncancelled charge. Any faces with which it leaves its phase are passed over, so its faces needn't be those that it has at other thicknesses. The bare film that its change counts from is only metastable, 0.37 J/m² over one that has left the phase, in r²SCAN+rVV10.", "r²SCAN+rVV10": 1.105, "r²SCAN": 1.144, "PBEsol": 1.001, "LDA": 0.991, "one-shot HSE06": 1.05, "HSE06": 1.051}, {"member": "Hf0.5Zr0.5O2", "note": "A film that we count as having left this phase is 0.30 J/m² lower in r²SCAN+rVV10. Its faces have over 11 μC/cm² of uncancelled charge. Any faces with which it leaves its phase are passed over, so its faces needn't be those that it has at other thicknesses. The bare film that its change counts from is only metastable, 0.35 J/m² over one that has left the phase, in r²SCAN+rVV10.", "r²SCAN+rVV10": 1.08, "r²SCAN": 1.118, "PBEsol": 0.969, "LDA": 0.96, "one-shot HSE06": 1.02, "HSE06": 1.019}], "agreement": {"margin": 0.03, "all methods": {"on_each_member's_sign": {"agree": 3, "disagree": 0}, "on_each_pair's_order": {"agree": 1, "disagree": 0, "too_close_to_tell": 2}}, "r²SCAN against r²SCAN+rVV10": {"on_each_member's_sign": {"agree": 3, "disagree": 0}, "on_each_pair's_order": {"agree": 1, "disagree": 0, "too_close_to_tell": 2}, "mean_difference": 0.038, "mean_absolute_difference_as_percent_of_the_mean_size": 3.5, "mean_absolute_difference_in_changes_between_members_as_percent_of_their_mean_size": 3.7}, "PBEsol against r²SCAN+rVV10": {"on_each_member's_sign": {"agree": 3, "disagree": 0}, "on_each_pair's_order": {"agree": 1, "disagree": 0, "too_close_to_tell": 2}, "mean_difference": -0.112, "mean_absolute_difference_as_percent_of_the_mean_size": 10.4, "mean_absolute_difference_in_changes_between_members_as_percent_of_their_mean_size": 29.6}, "LDA against r²SCAN+rVV10": {"on_each_member's_sign": {"agree": 3, "disagree": 0}, "on_each_pair's_order": {"agree": 1, "disagree": 0, "too_close_to_tell": 2}, "mean_difference": -0.122, "mean_absolute_difference_as_percent_of_the_mean_size": 11.3, "mean_absolute_difference_in_changes_between_members_as_percent_of_their_mean_size": 35.2}, "one-shot HSE06 against r²SCAN+rVV10": {"on_each_member's_sign": {"agree": 3, "disagree": 0}, "on_each_pair's_order": {"agree": 1, "disagree": 0, "too_close_to_tell": 2}, "mean_difference": -0.063, "mean_absolute_difference_as_percent_of_the_mean_size": 5.8, "mean_absolute_difference_in_changes_between_members_as_percent_of_their_mean_size": 35.2}, "HSE06 against r²SCAN+rVV10": {"on_each_member's_sign": {"agree": 3, "disagree": 0}, "on_each_pair's_order": {"agree": 1, "disagree": 0, "too_close_to_tell": 2}, "mean_difference": -0.064, "mean_absolute_difference_as_percent_of_the_mean_size": 5.9, "mean_absolute_difference_in_changes_between_members_as_percent_of_their_mean_size": 42.6}}}, {"quantity": "the vacuum's level beside the polarisation's negative face, over that beside its positive one, in eV", "methods_and_checks": ["Single points, in VASP unless another code is named, on r²SCAN+rVV10 structures that the learned potential PET-MAD searched, at 0 K with static nuclei. One-shot HSE06 is HSE06's energy and levels on r²SCAN+rVV10's orbitals, without self-consistency. It hasn't been checked against measurements. A search with twice the effort, from another seed, found a lower form, by over 0.02 J/m², in 3 of 34 films with an ending or moved ions that keep their phase. The largest gain was 0.09 J/m², or 8% of their mean surface energy. The records give the forms so found, but a film with no such start may have missed as much. With hydrogen on the faces, the levels depend on which of several nearly tied arrangements is lowest. In 33 of our first 94 watered films with several forms, those within 0.1 eV of each other differed by over 0.5 eV in the vacuum's step, and by up to 1.9 eV, or 30% of an ionisation energy."], "members": [{"member": "HfO2", "note": "A film that we count as having left this phase is 0.30 J/m² lower in r²SCAN+rVV10. Its faces have over 11 μC/cm² of uncancelled charge. Any faces with which it leaves its phase are passed over, so its faces needn't be those that it has at other thicknesses. The bare film that its change counts from is only metastable, 0.36 J/m² over one that has left the phase, in r²SCAN+rVV10.", "r²SCAN+rVV10": 1.29, "r²SCAN": 1.29, "PBEsol": 1.18, "LDA": 1.18}, {"member": "ZrO2", "note": "A film that we count as having left this phase is 0.33 J/m² lower in r²SCAN+rVV10. Its faces have over 11 μC/cm² of uncancelled charge. Any faces with which it leaves its phase are passed over, so its faces needn't be those that it has at other thicknesses. The bare film that its change counts from is only metastable, 0.37 J/m² over one that has left the phase, in r²SCAN+rVV10.", "r²SCAN+rVV10": 1.07, "r²SCAN": 1.07, "PBEsol": 0.98, "LDA": 1.0}, {"member": "Hf0.5Zr0.5O2", "note": "A film that we count as having left this phase is 0.30 J/m² lower in r²SCAN+rVV10. Its faces have over 11 μC/cm² of uncancelled charge. Any faces with which it leaves its phase are passed over, so its faces needn't be those that it has at other thicknesses. The bare film that its change counts from is only metastable, 0.35 J/m² over one that has left the phase, in r²SCAN+rVV10.", "r²SCAN+rVV10": 1.13, "r²SCAN": 1.13, "PBEsol": 1.04, "LDA": 1.04}], "agreement": {"margin": 0.05, "all methods": {"on_each_member's_sign": {"agree": 3, "disagree": 0}, "on_each_pair's_order": {"agree": 2, "disagree": 0, "too_close_to_tell": 1}}, "r²SCAN against r²SCAN+rVV10": {"on_each_member's_sign": {"agree": 3, "disagree": 0}, "on_each_pair's_order": {"agree": 3, "disagree": 0}, "mean_difference": 0.0, "mean_absolute_difference_as_percent_of_the_mean_size": 0.0, "mean_absolute_difference_in_changes_between_members_as_percent_of_their_mean_size": 0.0}, "PBEsol against r²SCAN+rVV10": {"on_each_member's_sign": {"agree": 3, "disagree": 0}, "on_each_pair's_order": {"agree": 3, "disagree": 0}, "mean_difference": -0.0967, "mean_absolute_difference_as_percent_of_the_mean_size": 8.3, "mean_absolute_difference_in_changes_between_members_as_percent_of_their_mean_size": 9.1}, "LDA against r²SCAN+rVV10": {"on_each_member's_sign": {"agree": 3, "disagree": 0}, "on_each_pair's_order": {"agree": 2, "disagree": 0, "too_close_to_tell": 1}, "mean_difference": -0.09, "mean_absolute_difference_as_percent_of_the_mean_size": 7.7, "mean_absolute_difference_in_changes_between_members_as_percent_of_their_mean_size": 18.2}}}, {"quantity": "the polar shift in the film's middle, as a percentage of the crystal's", "methods_and_checks": ["Single points, in VASP unless another code is named, on r²SCAN+rVV10 structures that the learned potential PET-MAD searched, at 0 K with static nuclei. One-shot HSE06 is HSE06's energy and levels on r²SCAN+rVV10's orbitals, without self-consistency. It hasn't been checked against measurements. A search with twice the effort, from another seed, found a lower form, by over 0.02 J/m², in 3 of 34 films with an ending or moved ions that keep their phase. The largest gain was 0.09 J/m², or 8% of their mean surface energy. The records give the forms so found, but a film with no such start may have missed as much. With hydrogen on the faces, the levels depend on which of several nearly tied arrangements is lowest. In 33 of our first 94 watered films with several forms, those within 0.1 eV of each other differed by over 0.5 eV in the vacuum's step, and by up to 1.9 eV, or 30% of an ionisation energy."], "members": [{"member": "HfO2", "note": "A film that we count as having left this phase is 0.30 J/m² lower in r²SCAN+rVV10. Its faces have over 11 μC/cm² of uncancelled charge. Any faces with which it leaves its phase are passed over, so its faces needn't be those that it has at other thicknesses. The bare film that its change counts from is only metastable, 0.36 J/m² over one that has left the phase, in r²SCAN+rVV10.", "r²SCAN+rVV10": 36.0}, {"member": "ZrO2", "note": "A film that we count as having left this phase is 0.33 J/m² lower in r²SCAN+rVV10. Its faces have over 11 μC/cm² of uncancelled charge. Any faces with which it leaves its phase are passed over, so its faces needn't be those that it has at other thicknesses. The bare film that its change counts from is only metastable, 0.37 J/m² over one that has left the phase, in r²SCAN+rVV10.", "r²SCAN+rVV10": 36.0}, {"member": "Hf0.5Zr0.5O2", "note": "A film that we count as having left this phase is 0.30 J/m² lower in r²SCAN+rVV10. Its faces have over 11 μC/cm² of uncancelled charge. Any faces with which it leaves its phase are passed over, so its faces needn't be those that it has at other thicknesses. The bare film that its change counts from is only metastable, 0.35 J/m² over one that has left the phase, in r²SCAN+rVV10.", "r²SCAN+rVV10": 37.0}]}]}